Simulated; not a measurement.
{"formula": "TiTaW4", "space_group": "Cmmm", "property": "orbital make-up of the electronic states", "method": {"name": "r²SCAN, with Löwdin's projections of the states", "program": "our DFT code", "known_error": "In our tests on 61 crystals, our DFT code and VASP agreed within 0.05 eV on a centre and 1 point on a share nine times in ten, but another choice of orbitals often changes a share by 10 to 60% of itself, and typically moves a centre by 0.1 eV, or by 0.3 for an early metal's d and 0.7 for a metal's p."}, "notes": ["Our DFT code projects the states on free atoms' orbitals, made orthogonal by Löwdin's method, and our own script averages over energy, so counts and shares are approximate.", "A shell's centre is the mean energy of the middle 80% of its filled states, over all its element's atoms, and its marks are the means around their 10% and 90% points. Its count includes its share of the bonds, so a formally empty shell has one too.", "Energies are from the Fermi level, and states are counted down to −17 eV. A shell may have gaps between its marks, so its centre is a mean and needn't be a level. Weight in a distant band can pull a mark far out, and the centre too.", "Densities of states are of both spins, and are converged to about 5%, except beside narrow peaks and in dips. Those at the Fermi level are averaged over about 0.1 eV, so beside a steep edge they take in its tail.", "The rest of the states lies in shells that aren't named, such as most elements' outer s, or in no orbital, as between the atoms. Most metals' empty p shells aren't projected on, so their neighbours' counts and shares take in part of that weight.", "These states are calculated without spin–orbit coupling, which would split Ta 5d and W 5d."], "values": {"filled_shells": {"Ti 3d": {"electrons_per_atom": 2.8, "centre_eV": -1.57, "lower_mark_eV": -4.0, "upper_mark_eV": -0.3}, "Ta 5d": {"electrons_per_atom": 4.0, "centre_eV": -2.19, "lower_mark_eV": -4.4, "upper_mark_eV": -0.6}, "W 5d": {"electrons_per_atom": 5.0, "centre_eV": -2.25, "lower_mark_eV": -4.3, "upper_mark_eV": -0.6}}, "states_at_the_fermi_level_per_eV_per_atom": 0.67, "mean_states_per_eV_per_atom_in_ranges_from_the_fermi_level": {"−1.5 to 0 eV": 1.2, "−0.3 to 0 eV": 0.84, "0 to 0.3 eV": 0.5, "0 to 1.5 eV": 0.4}, "shares_at_the_fermi_level_percent": {"W 5d": 53, "Ti 3d": 18, "Ta 5d": 11, "the rest": 18}, "states_at_the_fermi_level_per_eV_per_atom_of_its_element": {"Ti 3d": 0.71, "Ta 5d": 0.43, "W 5d": 0.53}}, "structure": {"cell": {"a": 4.483, "b": 9.654, "c": 4.49}, "sites": [["Ti", "2a", 0, 0, 0], ["Ta", "2c", 0.5, 0, 0.5], ["W", "4i", 0, 0.3271, 0], ["W", "4j", 0, 0.171, 0.5]], "relaxed_in": "r²SCAN", "starting_structure": "a calculated one from the Alexandria database"}, "ground_state": {"method": "r²SCAN", "program": "our DFT code", "energy_above_hull_meV_per_atom": 14, "magnetic_order": "none"}, "notes_on_the_results": {"notes": ["Within 1.5 eV of the Fermi level the density of states, per eV and atom and averaged over about 0.1 eV, is highest (1.59) at −0.70 eV. It stays above half of that from −2.63 to −0.12 eV, which reaches beyond those 1.5 eV. Within 1.5 eV of the Fermi level it is lowest (0.28) at +0.80 eV."]}, "run_times": {"this_property": ["Our DFT code, r²SCAN single point with density of states (6 atoms, 648 k-points, 3,840-point k-mesh for the density of states): 19 s on 16 vCPUs (AMD EPYC)."]}}